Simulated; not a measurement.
{"property": "hyperfine couplings of a paramagnetic defect, as ESR and ENDOR would see them", "host": "α-quartz SiO₂", "formula": "SiO2", "defect": "Se on a site of O", "symbol": "Se_O", "charge": 1, "spin_S": "1/2", "method": "Every coupling is calculated by DFT, and not measured, in the plane-wave PAW program VASP 6.6.1 (a patched build), with the tensors as in Szász, Hornos, Marsman and Gali (Phys. Rev. B 88, 075202). Each is under its method's name: the screened hybrid HSE06; DD-PBE0, an unscreened hybrid with a share of 1/ε∞ = 0.417 of exact exchange (with ε∞ from r²SCAN in our DFT code); the meta-GGA r²SCAN; or the GGA PBEsol. With less exact exchange a trapped carrier tends to spread further. The cell has 144 sites, on r²SCAN's lattice from our DFT code, with the Γ point alone, a cutoff of 400 eV and the PAW files O, Se_GW and Si_GW. The starting structure and the spin came from an earlier search over sites, shapes and spins, in r²SCAN and HSE06 in our DFT code. HSE06 relaxed it at that spin, aiming at forces under 0.05 eV/Å. Each method was then made self-consistent at that one structure and spin, from HSE06's orbitals. The contact term includes VASP's perturbative term for the core's polarisation at O, which VASP finds with a GGA's potential in every method. It leaves out the frozen core's polarisation at Se and Si. The calculation is scalar-relativistic, with no spin–orbit coupling, and so has no g shift and no orbital term. It has no vibrations either. Nuclear spins, moments and abundances are from EasySpin's table, after Stone (IAEA INDC(NDS)-0658 and 0650).", "lab_check": "For nuclei other than transition-metal guests' own, the method passed its check against 73 measured couplings of 45 centres: HSE06's median error in a coupling's size was 7%, with 65 within 30%. DD-PBE0's was 7%, r²SCAN's 10% and PBEsol's 19%. HSE06's median error in 16 measured quadrupole couplings' sizes was 8%, and 58 of 71 centres had the point group of their source's model. Signs weren't checked, and many of the measured values were read from abstracts or from others' tables. Another 8 measured centres have no finished calculation.", "known_error": "In tests in HSE06 on a few centres, the largest coupling of the atom with the most spin changed by up to 7% in a cell twice as large (5 centres, in SiC, AlN, Si₃N₄ and HfO₂), by up to 3% with a higher cutoff and finer grids (9 centres), and by under 1% when relaxed further (10). In the first two of those tests, weaker couplings changed by up to 11% and 6%. All of those were at the Γ point. For five more centres in smaller cells of InGaZnO₄, In₂O₃ and ZnO, three of them at a mean-value point, the higher cutoff and finer grids changed none by over 4%. In narrower gaps the spin reaches further, and the errors are larger: for Se⁺ in Si, in PBEsol, 512 sites on a mesh changed the nearest Si's coupling by about 20%, and a weaker one by over a factor of two. Each PAW file was tested on a few small radicals or free ions, against all-electron X2C in PySCF in the same functional, with the coupling's operator by our own code. Each isotope below has VASP's error in a for the worst test with s-like spin, and for the worst with pure p or d spin, whose a comes from polarisation alone, where there was such a test. Those errors are percentages of the all-electron HSE06 value, and a positive one lies on the side away from zero. With p or d spin, much of r²SCAN's and PBEsol's difference from HSE06 in a is this error in the core's treatment, so b and the atoms' spins compare the functionals more fairly. The field gradients weren't tested in that way. Quadrupole couplings of B, Zn, Ga, Ge and In may be somewhat off. Searching 47 defects again, with three times the random moves, found a state that was over 0.1 eV lower at 5 of their 154 stable charges (3%), all in oxides.", "definitions": "Couplings are for H = S·A·I, with the state's whole spin S, and include the sign of the isotope's magnetic moment. The isotropic part a is the contact term. The axial part b is half of the dipolar principal value of largest size, so an axial tensor has a + 2b along its axis and a − b across it. At g = 2, 28.0 MHz splits a line by 1 mT. Vzz is the electric field gradient's principal value of largest size, and η is |Vxx − Vyy|/|Vzz|. In the methods other than HSE06, b and Vzz are from the principal values whose axes lie nearest to HSE06's. An atom's spin is the net spin, in electrons, of all the space that is nearer to it than to any other atom, so a vacancy's is shared among its neighbours. The parts by angular momentum are those within its PAW sphere, which misses much of a diffuse orbital and can take in some of a neighbour's. Places are in Å from the defect's middle. They and the axes are in the Cartesian frame of the primitive cell below. A small v is a vacancy.", "structure_in_HSE06": {"in_words": "One Se lies 0.72 Å from a 2-fold site of O, with 2 Si at 2.28 to 2.30 Å and 2 O at 2.88 to 2.92 Å.", "atoms_as_element_x_y_z_spin": ["Se 0.00 0.00 0.00 0.82"]}, "spin_on_all_atoms_by_element": {"HSE06": {"O": 0.18, "Se": 0.82, "Si": 0.0}, "DD-PBE0": {"O": 0.16, "Se": 0.85, "Si": 0.0}, "r²SCAN": {"O": 0.22, "Se": 0.78, "Si": -0.01}, "PBEsol": {"O": 0.26, "Se": 0.73, "Si": 0.01}}, "isotopes": {"⁷⁷Se": {"I": "1/2", "γ/2π_MHz/T": 8.157, "natural_abundance_percent": 7.63, "tests_on_radicals": {"with s-like spin": {"all_electron_a_in_HSE06_MHz": 1098, "VASP's_error_percent": {"HSE06": 2, "r²SCAN": -3, "PBEsol": 5}}, "with pure p spin": {"all_electron_a_in_HSE06_MHz": -26.3, "VASP's_error_percent": {"HSE06": 36, "r²SCAN": 220, "PBEsol": -86}}, "VASP's_error_in_b_in_HSE06_percent": 2}}, "²⁹Si": {"I": "1/2", "γ/2π_MHz/T": -8.465, "natural_abundance_percent": 4.6832, "tests_on_radicals": {"with s-like spin": {"all_electron_a_in_HSE06_MHz": -416, "VASP's_error_percent": {"HSE06": 1, "r²SCAN": -5, "PBEsol": 2}}, "with pure p spin": {"all_electron_a_in_HSE06_MHz": -145, "VASP's_error_percent": {"HSE06": 3, "r²SCAN": -15, "PBEsol": 8}}, "VASP's_error_in_b_in_HSE06_percent": -1}}, "¹⁷O": {"I": "5/2", "γ/2π_MHz/T": -5.774, "Q_barn": -0.0256, "natural_abundance_percent": 0.038, "tests_on_radicals": {"with s-like spin": {"all_electron_a_in_HSE06_MHz": -275, "VASP's_error_percent": {"HSE06": 3, "r²SCAN": 15, "PBEsol": 6}}, "with pure p spin": {"all_electron_a_in_HSE06_MHz": -58.8, "VASP's_error_percent": {"HSE06": 5, "r²SCAN": 69, "PBEsol": 19}}, "VASP's_error_in_b_in_HSE06_percent": 2}}}, "about_the_shells": "No symmetry was imposed on the runs. The approximate point group has those of the crystal's operations that keep the nearby atoms within 0.07 Å (0.2 Å in a flexible network, if its bonds match), and the main spins and their couplings within 15%, in HSE06 or on a mesh if one was run. Spins and tensors are averaged over it, since the supercell and its k-point often have less symmetry than the defect. Where they split like nuclei by more than that, the group found is too low. A shell is the nuclei of one element that lie about as far from the defect's middle and whose principal values match within about 5% of the largest, by symmetry or by chance. Its values are their mean, and its place, neighbours and axis are those of one of them. Only the defect's own atoms, those with the most spin and the most strongly coupled are given, and none that lies nearly as close to the defect's image in the next cell. The values are for one frozen structure, whose spin can be gathered on fewer atoms than ESR finds. A real centre that hops or tunnels between like distortions shows their average, and one on another of the host's sites may differ.", "approximate_point_group": "C1", "shells": [{"nucleus": "⁷⁷Se", "count": 1, "role": "the defect's own and the one with the most spin in HSE06", "place_Å": "0.00 0.00 0.00", "neighbours": "2 Si at 2.28 to 2.30 Å", "spin_on_each_atom": {"HSE06": 0.82, "DD-PBE0": 0.847, "r²SCAN": 0.784, "PBEsol": 0.731}, "spin_in_its_sphere_in_HSE06": {"s": 0.011, "p": 0.532, "d": 0.001}, "isotropic_a_MHz": {"DD-PBE0": 10.4, "r²SCAN": 15.5, "PBEsol": -34.2}, "axial_b_MHz": {"HSE06": 434, "DD-PBE0": 446, "r²SCAN": 419, "PBEsol": 391}, "principal_values_in_HSE06_MHz": [853, -453, -445], "axis_of_b_in_HSE06": "0.46 0.49 0.74"}, {"nucleus": "²⁹Si", "count": 2, "place_Å": "-1.95 1.01 0.62", "from_the_nearest_atom_with_the_most_spin_Å": 2.28, "neighbours": "3 O at 1.58 to 1.59 Å and 1 Se at 2.28 Å", "spin_on_each_atom": {"HSE06": -0.001, "DD-PBE0": -0.001, "r²SCAN": -0.003, "PBEsol": 0.001}, "spin_in_its_sphere_in_HSE06": {"s": -0.003, "p": -0.006}, "isotropic_a_MHz": {"HSE06": 23.3, "DD-PBE0": 24.0, "r²SCAN": 22.7, "PBEsol": 20.4}, "axial_b_MHz": {"HSE06": 0.77, "DD-PBE0": 0.84, "r²SCAN": 0.78, "PBEsol": 0.54}, "principal_values_in_HSE06_MHz": [24.9, 22.6, 22.5], "axis_of_b_in_HSE06": "0.90 -0.17 -0.41"}, {"nucleus": "¹⁷O", "count": 1, "place_Å": "1.01 0.05 2.95", "from_the_nearest_atom_with_the_most_spin_Å": 3.12, "neighbours": "2 Si at 1.62 Å", "spin_on_each_atom": {"HSE06": 0.028, "DD-PBE0": 0.025, "r²SCAN": 0.033, "PBEsol": 0.038}, "spin_in_its_sphere_in_HSE06": {"s": 0.002, "p": 0.018}, "isotropic_a_MHz": {"HSE06": -12.6, "DD-PBE0": -12.8, "PBEsol": -12.2}, "core's_part_of_a_in_HSE06_MHz": 2.82, "axial_b_MHz": {"HSE06": -3.82, "DD-PBE0": -3.3, "r²SCAN": -4.8, "PBEsol": -5.2}, "principal_values_in_HSE06_MHz": [-20.3, -8.82, -8.79], "axis_of_b_in_HSE06": "0.42 -0.25 0.87", "quadrupole_coupling_eQVzz/h_MHz": {"HSE06": -5.37, "DD-PBE0": -5.49, "r²SCAN": -5.08, "PBEsol": -5.01}, "η_in_HSE06": 0.31}, {"nucleus": "¹⁷O", "count": 1, "place_Å": "-0.18 -2.83 -0.53", "from_the_nearest_atom_with_the_most_spin_Å": 2.88, "neighbours": "2 Si at 1.62 Å", "spin_on_each_atom": {"HSE06": 0.026, "DD-PBE0": 0.022, "r²SCAN": 0.031, "PBEsol": 0.036}, "spin_in_its_sphere_in_HSE06": {"s": 0.002, "p": 0.018}, "isotropic_a_MHz": {"HSE06": -11.8, "DD-PBE0": -11.9, "r²SCAN": -13.7, "PBEsol": -11.0}, "core's_part_of_a_in_HSE06_MHz": 2.89, "axial_b_MHz": {"HSE06": -3.93, "DD-PBE0": -3.32, "r²SCAN": -4.87, "PBEsol": -5.36}, "principal_values_in_HSE06_MHz": [-19.7, -7.89, -7.84], "axis_of_b_in_HSE06": "0.03 1.00 0.09", "quadrupole_coupling_eQVzz/h_MHz": {"HSE06": -5.36, "DD-PBE0": -5.48, "r²SCAN": -5.09, "PBEsol": -5.0}, "η_in_HSE06": 0.22}, {"nucleus": "¹⁷O", "count": 1, "place_Å": "-2.10 -1.65 -1.86", "from_the_nearest_atom_with_the_most_spin_Å": 3.25, "neighbours": "2 Si at 1.62 to 1.63 Å", "spin_on_each_atom": {"HSE06": 0.023, "DD-PBE0": 0.021, "r²SCAN": 0.026, "PBEsol": 0.029}, "spin_in_its_sphere_in_HSE06": {"s": 0.001, "p": 0.012}, "isotropic_a_MHz": {"HSE06": -9.87, "DD-PBE0": -9.99, "r²SCAN": -12.1, "PBEsol": -9.48}, "core's_part_of_a_in_HSE06_MHz": 1.94, "axial_b_MHz": {"HSE06": -2.74, "DD-PBE0": -2.42, "r²SCAN": -3.38, "PBEsol": -3.53}, "principal_values_in_HSE06_MHz": [-15.4, -7.15, -7.11], "axis_of_b_in_HSE06": "0.56 0.69 0.46", "quadrupole_coupling_eQVzz/h_MHz": {"HSE06": -5.27, "DD-PBE0": -5.37, "r²SCAN": -5.0, "PBEsol": -4.96}, "η_in_HSE06": 0.39}, {"nucleus": "¹⁷O", "count": 1, "place_Å": "1.17 0.24 -2.71", "from_the_nearest_atom_with_the_most_spin_Å": 2.96, "neighbours": "2 Si at 1.60 to 1.63 Å", "spin_on_each_atom": {"HSE06": 0.024, "DD-PBE0": 0.02, "r²SCAN": 0.029, "PBEsol": 0.034}, "spin_in_its_sphere_in_HSE06": {"s": 0.001, "p": 0.018}, "isotropic_a_MHz": {"HSE06": -5.54, "DD-PBE0": -6.11, "r²SCAN": -6.99, "PBEsol": -4.45}, "core's_part_of_a_in_HSE06_MHz": 3.0, "axial_b_MHz": {"HSE06": -4.0, "DD-PBE0": -3.4, "r²SCAN": -5.06, "PBEsol": -5.4}, "principal_values_in_HSE06_MHz": [-13.5, -1.62, -1.47], "axis_of_b_in_HSE06": "0.67 0.38 -0.64", "quadrupole_coupling_eQVzz/h_MHz": {"HSE06": -5.05, "DD-PBE0": -5.18, "r²SCAN": -4.77, "PBEsol": -4.68}, "η_in_HSE06": 0.16}, {"nucleus": "¹⁷O", "count": 1, "place_Å": "-1.57 2.09 1.71", "from_the_nearest_atom_with_the_most_spin_Å": 3.12, "neighbours": "2 Si at 1.58 to 1.62 Å", "spin_on_each_atom": {"HSE06": 0.023, "DD-PBE0": 0.02, "r²SCAN": 0.028, "PBEsol": 0.032}, "spin_in_its_sphere_in_HSE06": {"p": 0.018}, "isotropic_a_MHz": {"HSE06": -1.99, "DD-PBE0": -2.71, "r²SCAN": -3.21, "PBEsol": -1.07}, "core's_part_of_a_in_HSE06_MHz": 3.13, "axial_b_MHz": {"HSE06": -3.99, "DD-PBE0": -3.47, "r²SCAN": -4.9, "PBEsol": -5.16}, "principal_values_in_HSE06_MHz": [-9.97, 2.07, 1.93], "axis_of_b_in_HSE06": "0.80 -0.52 -0.30", "quadrupole_coupling_eQVzz/h_MHz": {"HSE06": -5.32, "DD-PBE0": -5.45, "r²SCAN": -5.03, "PBEsol": -4.97}, "η_in_HSE06": 0.29}, {"nucleus": "¹⁷O", "count": 1, "place_Å": "2.48 1.52 -0.70", "from_the_nearest_atom_with_the_most_spin_Å": 3.0, "neighbours": "2 Si at 1.59 to 1.64 Å", "spin_on_each_atom": {"HSE06": 0.022, "DD-PBE0": 0.019, "r²SCAN": 0.026, "PBEsol": 0.029}, "spin_in_its_sphere_in_HSE06": {"p": 0.017}, "isotropic_a_MHz": {"HSE06": -1.58, "DD-PBE0": -2.27, "r²SCAN": -2.55, "PBEsol": -0.68}, "core's_part_of_a_in_HSE06_MHz": 2.92, "axial_b_MHz": {"HSE06": -3.81, "DD-PBE0": -3.36, "r²SCAN": -4.6, "PBEsol": -4.69}, "principal_values_in_HSE06_MHz": [-9.19, 2.33, 2.13], "axis_of_b_in_HSE06": "0.79 0.20 -0.58", "quadrupole_coupling_eQVzz/h_MHz": {"HSE06": -5.33, "DD-PBE0": -5.44, "r²SCAN": -5.07, "PBEsol": -5.01}, "η_in_HSE06": 0.23}], "agreement_between_methods": {"about": "Each is against HSE06. The overlap is 1 − Σ|s − s′|/Σ(|s| + |s′|) over all atoms, and is 1 where their spins are the same. The counts and the mean are over the shells above that have a principal value of 5 MHz or more in HSE06, and the mean is of the changes' sizes, in the principal value whose axis lies nearest to that of HSE06's largest.", "DD-PBE0": {"overlap_of_the_atoms'_spins": 0.97, "shells_with_the_same_sign_of_a": "7 of 8", "same_strongest_shell": true, "mean_change_in_the_largest_principal_value_percent": 4}, "r²SCAN": {"overlap_of_the_atoms'_spins": 0.96, "shells_with_the_same_sign_of_a": "7 of 8", "same_strongest_shell": true, "mean_change_in_the_largest_principal_value_percent": 19}, "PBEsol": {"overlap_of_the_atoms'_spins": 0.91, "shells_with_the_same_sign_of_a": "8 of 8", "same_strongest_shell": true, "mean_change_in_the_largest_principal_value_percent": 12}}, "host_crystal": {"space_group": "P3_221", "primitive_cell_Å": ["4.9192 0.0000 0.0000", "-2.4596 4.2602 0.0000", "0.0000 0.0000 5.4160"], "supercell_matrix": [[-2, 1, 0], [-2, -3, 0], [2, 1, 2]], "nearest_image_Å": 13}, "run_times": ["a rough start in PBEsol or PBEsol+U, an HSE06 relaxation, and the couplings in HSE06 and then in the three other methods, in VASP (144 atoms): 4,888 s on 16 vCPUs (AMD EPYC)."]}